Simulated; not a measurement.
{"material": "amorphous Ge₄₃Te₃₃Se₂₄", "family": "selector and phase-change alloys", "design": {"base": "Ge", "second": "Te", "second_percent": 33, "third": "Se", "third_percent": 24, "fourth": null, "fourth_percent": 0}, "nominal_atomic_percent": {"Ge": 43.0, "Se": 24.0, "Te": 33.0}, "method": "A learned potential (a NEP) cooled 6 melts of about 100 atoms (starting temperature 1200 K) at 0.7 K/ps, under 0.3 GPa, and another, PET-MAD, annealed them. r²SCAN+rVV10 then relaxed each glass's atoms and volume at 0 K. The melts were cooled under a load, which was chosen to bring six trial glasses near their measured densities. So fast a quench leaves more disorder than a real glass has, and the composition may really crystallise or unmix. The cells were relaxed in r²SCAN+rVV10 at one k-point, without spin, first by VASP and then more tightly by our DFT code, which moved a cell's atoms by up to 1.56 Å. The density, the neighbours, the spectrum and HSE06's levels are our DFT code's, of the cells as it left them. The moduli, the formation energy and any dielectric constant are VASP's, of the cells as VASP had left them. A cell counts as relaxed if no force is over 0.15 eV/Å. A learned potential proposes how the ions follow a strain or a field, and directions in which it slides are pinned. That can leave one cell's modulus a fifth too high. The moduli are Voigt's averages, an upper bound. Neighbours are counted within 0.4 Å of the sum of their covalent radii but not across four-membered rings, and their means are over the atoms. The mean bond length averages each kind of bond's median. The formation energy is from the elements' crystals and molecules, whose runs had their own cutoff and k-meshes, with no correction. The electrons' responses are plain r²SCAN's. The spectrum is our DFT code's, of independent electrons on a 2×2×2 mesh, with the empty bands raised by HSE06's shift. Tauc's line is fitted where α is 100,000 to 400,000 per cm. The index is at 1550 nm, from that spectrum alone. The index leaves out the defects' absorption, below the Tauc gap or under 0.25 eV in r²SCAN. A nearly gapless cell's index can be a fifth from the others'. The gap between a cell's HSE06 levels is left out where its gap at Γ in r²SCAN+rVV10 is under 0.25 eV, as such a cell may have a lower state with spin. In plain r²SCAN the mean gap of the cells whose HSE06 gaps are given is 0.48 eV at Γ, but 0.29 eV on the spectrum's mesh, so a gap at Γ can overstate a cell's band gap.", "check_against_measurements": {"summary": "Against measurements on chalcogenide films and glasses, this method's mean error, and its root-mean-square error in a change, were: density 3% low and 4% (32 cases, and 1 with no value); Young's modulus 14% low and 20% (32 cases); index 7% high and 11% (18 cases); dielectric constant κ 4% high and 24% (8 cases, and 2 with no value); Tauc gap 22% low and 29% (27 cases). Over amorphous materials of all sorts, they were 1% high and 2% for 50 bond lengths, and 1% high and 13% for 53 coordination numbers. Between like materials the Tauc gap did no better than predicting no change. There were too few cases to judge dielectric constant κ. No formation energy or thermal conductivity was compared. The check didn't have our DFT code's relaxation, spectra and levels, so the errors with those are untested.", "properties": {"density": {"bar": "met", "least_change_taken_as_resolved": "10%"}, "Young's modulus": {"bar": "missed, with an error in a change of 20%, against a bar of 13% and 44% for predicting no change", "least_change_taken_as_resolved": "22%"}, "refractive index": {"bar": "missed, with an error in a change of 11%, against a bar of 3.5% and 22% for predicting no change", "least_change_taken_as_resolved": "13%"}, "mean bond length": {"bar": "missed, with an error in a change of 2.7% among films, against a bar of 2% and 22% for predicting no change", "least_change_taken_as_resolved": "4%"}, "mean coordination number": {"bar": "missed, with an error in a change of 13% (15% among films), against a bar of 10% and 69% for predicting no change", "least_change_taken_as_resolved": "17%"}}, "failed": {"Tauc gap, between like materials": "an error in a change of 29%, against a bar of 9% and 24% for predicting no change"}}, "density_g_per_cm3": {"mean": 5.12, "standard_error": 0.031, "cells": 6}, "youngs_modulus_gpa": null, "refractive_index": {"mean": 3.909, "standard_error": 0.069, "cells": 6}, "static_dielectric_constant": {"mean": 21.124, "standard_error": 2.344, "cells": 2}, "tauc_gap_ev": {"mean": 0.516, "standard_error": 0.02, "cells": 6}, "mean_coordination": {"mean": 2.86, "standard_error": 0.009, "cells": 6}, "mean_bond_length_angstrom": {"mean": 2.593, "standard_error": 0.007, "cells": 6}, "formation_energy_ev_per_atom": {"mean": -0.032, "standard_error": 0.002, "cells": 6}, "reuss_lower_bound_on_youngs_modulus_gpa": null, "neighbours": {"Ge": {"Ge": {"number": 0.465, "median_distance_angstrom": 2.543}, "Se": {"number": 1.279, "median_distance_angstrom": 2.454}, "Te": {"number": 1.783, "median_distance_angstrom": 2.696}}, "Se": {"Ge": {"number": 2.292, "median_distance_angstrom": 2.454}}, "Te": {"Ge": {"number": 2.323, "median_distance_angstrom": 2.696}, "Te": {"number": 0.081, "median_distance_angstrom": 2.837}}}, "spectrum": {"note": "Near and below the gap it includes the defect states that so fast a quench leaves. There one cell's transition can dominate, and so coarse a mesh can exaggerate it. Points that those lowest transitions dominate are left out.", "photon_energy_ev": [1.0, 1.5, 2.0, 2.5, 3.0, 3.5], "epsilon_2": [3.953, 7.72, 9.137, 10.221, 11.861, 12.975]}, "each_cells_hse06_gap_between_levels_at_gamma_ev": [0.929, null, 0.86, 0.459, 0.592, 0.716], "hse06_shift_of_the_spectrum_ev": 0.311, "each_cells_refractive_index": [3.99, 3.996, 3.816, 3.865, 3.65, 4.138], "notes_on_the_results": {"why_null": "Values of youngs_modulus_gpa and reuss_lower_bound_on_youngs_modulus_gpa that aren't known to be sound are left out.", "remarks": ["Cell 2 gave no response to a field. As VASP had left it, its gap in r²SCAN is under 0.25 eV, which is too narrow for a finite field.", "Cell 4 gave no response to a field. As VASP had left it, its gap in r²SCAN is under 0.25 eV, which is too narrow for a finite field.", "HSE06's highest filled and lowest empty levels at Γ may be a defect's.", "HSE06's shift is how much further apart it puts the six levels on each side of the gap, on average, than r²SCAN does.", "Tauc's line is fitted to the cells' mean r²SCAN spectrum of independent electrons, raised by HSE06's shift, where α is 100,000 to 400,000 cm⁻¹.", "The cells that have a spectrum have a mean density of 5.120 g/cm³.", "These cells' mean spectrum absorbs at the index's wavelength (α is about 30,000 cm⁻¹), so that figure is the real part."]}, "run_times": ["melt and quench on a learned NEP in LAMMPS, and an anneal on PET-MAD-S 1.6, 6 runs (100 atoms): 943 to 1,061 s each on 4 vCPUs (AMD EPYC).", "r²SCAN+rVV10 relaxation in our DFT code, 6 runs (100 atoms): 75 to 546 s each on 8 vCPUs (AMD EPYC, Intel Xeon).", "r²SCAN optical spectrum and HSE06 levels in our DFT code, 6 runs (100 atoms): 129 to 465 s each on 16 vCPUs (AMD EPYC, Intel Xeon)."]}